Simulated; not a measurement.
{"formula": "NaAlOSe", "space_group": "Pmc2_1", "property": "relaxed structure and formation energy", "method": {"name": "r²SCAN", "program": "dft", "known_error": "On compounds other than oxides and halides in our tests, it missed measured formation enthalpies by 0.06 eV per atom and volumes by 1.6% on average. Its competing phases and elements may have used any of our builds. Put on one zero, their energies agreed within 0.13 meV per atom in nine of ten, but about one magnetic run in fifty ended in another state."}, "notes": ["A learned potential took the relaxation's first steps, and DFT finished it. No distortion of lower symmetry was looked for, except any that an order of spins or orbitals brings, so the crystal may be unstable against one.", "The hull is built from a list of measured and predicted phases of these elements, in the same method. Most of those were relaxed by a learned potential and then loosely by DFT, which in a few left the potential's cell as it was.", "The formation energy is relative to bcc Na, fcc Al, O₂ molecules and trigonal Se.", "Our list of phases has no other structure of this formula, so none was compared.", "The gap in r²SCAN is typically 20 to 30% too narrow, by our tests."], "structure": {"cell": {"a": 3.805, "b": 7.295, "c": 5.617}, "sites": [["Na", "2a", 0, 0.218, 0], ["Al", "2b", 0.5, 0.3908, 0.4071], ["O", "2b", 0.5, 0.4183, 0.0954], ["Se", "2a", 0, 0.201, 0.5034]], "relaxed_in": "r²SCAN", "before_relaxation": {"source": "a calculated one from the Open Quantum Materials Database", "space_group": "Pmc2_1", "cell": {"a": 3.806, "b": 7.211, "c": 5.652}, "sites": [["Na", "2a", 0, 0.2146, 0], ["Al", "2b", 0.5, 0.3905, 0.4053], ["O", "2b", 0.5, 0.414, 0.0929], ["Se", "2a", 0, 0.1986, 0.5057]]}}, "values": {"formation_energy_eV_per_atom": -2.027, "energy_above_hull_meV_per_atom": 102, "cohesive_energy_eV_per_atom": 4.54, "band_gap_eV": 3.47, "gap_is_direct": false, "least_direct_gap_eV": 3.82, "density_g_per_cm3": 3.09, "volume_Å3_per_atom": 19.49, "magnetic_order": "none", "dimensions_of_bonding": 3, "is_polar": true, "nearest_neighbours_Å": {"Al–O": 1.75, "Al–Se": 2.41, "Na–O": 2.46}, "neighbours": {"Na": "2 O at 2.46 Å (101° apart) and 3 Se (1 at 2.79, 1 at 2.83 and 1 at 3.06 Å) [distorted NaO₂Se₃ trigonal bipyramid]", "Al": "2 O at 1.75 and 1.76 Å (121° apart) and 2 Se at 2.41 Å [AlO₂Se₂ tetrahedron, angles 104 to 121°]", "O": "2 Al at 1.75 and 1.76 Å (134° apart) and 2 Na at 2.46 Å", "Se": "2 Al at 2.41 Å (104° apart) and 3 Na (1 at 2.79, 1 at 2.83 and 1 at 3.06 Å)"}, "shortest_distances_of_other_pairs_Å": {"Al–Al": 3.23, "Na–Al": 3.23, "Na–Na": 3.81}, "lowest_mixture_of_other_formulas": [{"formula": "Na3AlSe3", "space_group": "P2_1/c", "share_of_atoms": 0.583, "formation_energy_eV_per_atom": -1.285, "structure_is_from": "the Materials Project"}, {"formula": "Al2O3", "space_group": "R-3c", "share_of_atoms": 0.417, "formation_energy_eV_per_atom": -3.308, "structure_is_from": "the Materials Project"}], "energy_above_that_mixture_meV_per_atom": 102}, "notes_on_the_results": {"notes": ["Through its 2 O and 3 Se, Na shares edges with 2 Na and 2 Al, and corners with 4 Na (Na–O/Se–Na 101 to 175°) and 6 Al. Through its 2 O and 2 Se, Al shares edges with 2 Na, and corners with 6 Na and 4 Al (Al–O/Se–Al 104 to 134°).", "No moments survive from a start with parallel spins.", "The band gap is indirect, from a point near k = (0.5, 0, 0.4) to Γ. The least direct gap lies at Γ. Here k is in the reciprocal axes of the conventional cell."]}, "run_times": {"relaxation_and_ground_state": ["The learned potential PET-MAD, first guess at the structure, which DFT may not use (8 atoms): 11 s on 4 vCPUs (AMD EPYC).", "r²SCAN single point, 2 runs (8 atoms): 15 s (60 k-points, spin-polarised) and 15 s (240 k-points) on 4 vCPUs (Intel Xeon).", "r²SCAN relaxation (8 atoms, 60 k-points, 5 steps): 9 s on 4 vCPUs (Intel Xeon).", "r²SCAN single point with band energies, 2 runs (8 atoms, 60 k-points): 10 s (bands at 87 k-points) and 11 s (bands at 15 k-points) on 4 vCPUs (Intel Xeon).", "Together these used 4.7 vCPU-minutes."]}}